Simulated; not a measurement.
{"formula": "RbTlMnBr4", "space_group": "P2_1/m", "property": "relaxed structure and formation energy", "method": {"name": "r²SCAN+U+rVV10 (U = 1.7 eV on Mn)", "program": "our DFT code", "known_error": "On oxides and halides with a U in our tests, it missed measured formation enthalpies by 0.03 eV per atom and volumes by 2% on average. Its competing phases and elements may have used any of our builds. Put on one zero, their energies agreed within 0.13 meV per atom in nine of ten, but about one magnetic run in fifty ended in another state."}, "notes": ["A learned potential took the relaxation's first steps, and DFT finished it. No distortion of lower symmetry was looked for, except any that an order of spins or orbitals brings, so the crystal may be unstable against one.", "The values with spin–orbit coupling rest on a further run, with no atom moved and the spins started along c. All the others leave it out. In our tests on six compounds, our DFT code and VASP differed by 0.01 eV per atom on average in the coupling's effect on the formation energy.", "The hull is built from a list of measured and predicted phases of these elements, in the same method. Most of those were relaxed by a learned potential and then loosely by DFT, which in a few left the potential's cell as it was.", "The energies of the metals with a U, and of O₂, F₂ and Cl₂, each have a shift that is fitted to measured formation enthalpies.", "A label such as Br1 counts that element's sites, in the structure's order.", "The formation energy is relative to bcc Rb, hcp Tl, Mn's fitted energy and solid Br₂.", "Our list of phases has no other structure of this formula, so none was compared.", "Its gap is called direct or indirect in the zone of the magnetic cell, which is twice as large as the crystal's primitive cell and folds its bands.", "In our tests on five chlorides and bromides, the gap in r²SCAN with a U was up to 1.5 eV too narrow.", "With spin–orbit coupling a gap in r²SCAN+U+rVV10 is usually too narrow, so it needn't be nearer the real one than the gap without.", "r²SCAN+U+rVV10 can choose the wrong magnetic order, or give one to a crystal that really has none."], "structure": {"cell": {"a": 7.274, "b": 7.397, "c": 9.394, "beta": 109.56}, "sites": [["Rb", "2e", 0.2001, 0.25, 0.0398], ["Tl", "2e", 0.2811, 0.25, 0.5776], ["Mn", "2e", 0.7869, 0.25, 0.2197], ["Br", "2e", 0.5684, 0.25, 0.3729], ["Br", "2e", 0.6235, 0.25, 0.9378], ["Br", "4f", 0.0234, 0.5077, 0.286]], "relaxed_in": "r²SCAN+U+rVV10 (U = 1.7 eV on Mn)", "before_relaxation": {"source": "a calculated one from the Alexandria database", "space_group": "P2_1/m", "cell": {"a": 7.614, "b": 7.623, "c": 9.527, "beta": 108.46}, "sites": [["Rb", "2e", 0.2118, 0.25, 0.0454], ["Tl", "2e", 0.2683, 0.25, 0.5655], ["Mn", "2e", 0.7798, 0.25, 0.2138], ["Br", "2e", 0.5733, 0.25, 0.37], ["Br", "2e", 0.6189, 0.25, 0.9414], ["Br", "4f", 0.002, 0.5021, 0.2782]]}}, "values": {"formation_energy_eV_per_atom": -1.362, "energy_above_hull_meV_per_atom": 43, "band_gap_eV": 4.05, "gap_is_direct": true, "least_direct_gap_eV": 4.05, "density_g_per_cm3": 4.63, "volume_Å3_per_atom": 34.02, "magnetic_order": "antiferromagnetic", "kind_of_order_is_decided_in_this_method": true, "net_moment_μB_per_formula_unit": 0.0, "formation_energy_with_spin_orbit_eV_per_atom": -1.333, "band_gap_with_spin_orbit_eV": 3.72, "dimensions_of_bonding": 3, "is_polar": false, "nearest_neighbours_Å": {"Mn–Br": 2.48, "Tl–Br": 3.28, "Rb–Br": 3.37}, "neighbours": {"Rb": "9 Br at 3.37 to 3.98 Å and 1 Mn at 3.91 Å", "Tl": "8 Br at 3.28 to 3.84 Å", "Mn": "4 Br (1 at 2.48, 2 at 2.50 and 1 at 2.51 Å) [MnBr₄ tetrahedron, angles 99 to 116°]", "Br1": "1 Mn at 2.48 Å, 3 Tl (1 at 3.28 and 2 at 3.84 Å) and 1 Rb at 3.37 Å", "Br2": "1 Mn at 2.51 Å, 1 Tl at 3.47 Å and 4 Rb (1 at 3.52, 2 at 3.90 and 1 at 3.98 Å)", "Br3": "1 Mn at 2.50 Å, 2 Tl at 3.35 and 3.41 Å and 2 Rb at 3.45 and 3.55 Å"}, "lowest_mixture_of_other_formulas": [{"formula": "RbMnBr3", "space_group": "Pnma", "share_of_atoms": 0.714, "formation_energy_eV_per_atom": -1.585, "structure_is_by_analogy": true}, {"formula": "TlBr", "space_group": "Pm-3m", "share_of_atoms": 0.286, "formation_energy_eV_per_atom": -0.954, "structure_is_from": "the Materials Project"}], "energy_above_that_mixture_meV_per_atom": 43}, "notes_on_the_results": {"notes": ["Through its 8 Br, Tl shares edges with 4 Tl and 3 Mn, and corners with 2 Tl and 2 Mn. Through its 4 Br, Mn shares edges with 3 Tl, and corners with 2 Tl. That count leaves out Rb.", "Occupations of the d shells' natural orbitals, out of 1 for each spin, with U = 1.7 eV on Mn: Mn, majority 1.00 × 2, 0.99 × 3 and minority 0.09, 0.08 × 2, 0.04 × 2."]}, "run_times": {"relaxation_and_ground_state": ["The learned potential PET-OMat, first guess at the structure, which DFT may not use (14 atoms): 13 s on 4 vCPUs (Intel Xeon).", "Our DFT code, r²SCAN+U+rVV10 single point, 9 runs (spin-polarised): from 7 s to 19 s (both of those: 28 atoms, 12 k-points, light settings) on 16 vCPUs, summing to 87 s.", "Our DFT code, r²SCAN+U+rVV10 single point, 4 runs (14 atoms, 24 k-points, spin-polarised, light settings): 14 to 22 s each on 4 vCPUs (Intel Xeon), summing to 70 s.", "Our DFT code, r²SCAN+U+rVV10 relaxation, 4 runs (spin-polarised): from 22 s to 34 s (both of those: 14 atoms, 90 k-points, 2 steps) on 16 vCPUs, summing to 1.9 min.", "Our DFT code, r²SCAN+U+rVV10 single point with band energies, 3 runs (28 atoms, spin-polarised): from 30 s (9 k-points, bands at 13 k-points) to 94 s (45 k-points, bands at 77 k-points) on 16 vCPUs, summing to 3.2 min.", "Our DFT code, r²SCAN+U+rVV10+SOC single point with band energies, 2 runs (28 atoms, 9 k-points): 66 s (with a search for the band edges over many further k-points) and 78 s (bands at 13 k-points) on 16 vCPUs (Intel Xeon).", "Together these used 2.5 vCPU-hours."]}}